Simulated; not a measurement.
{"formula": "La3MnAl3Ge2", "space_group": "P-62m", "property": "magnetocrystalline anisotropy and orbital moments", "method": {"name": "r²SCAN with spin–orbit coupling, in the projected form, by second variation, summed by tetrahedra", "program": "dft", "known_error": "On 20 ferromagnetic metals in our tests, given their measured structures and orders, it had the measured easy direction for 16 and the anisotropy constant within a factor of two for 10, but another order can reverse its sign. r²SCAN has no unique form for spins that can tilt. On 60 random magnets with small cells, in the DFT code but with smearing, older PAW data and coarser k-meshes, the spin–orbit part in its multicollinear form, which we trust less, differed from the projected form's by a median of 21%, and had the other sign for 6. In the projected form, second variation came within 10% of self-consistent runs for 56 of the 58 of those that had both."}, "notes": ["The anisotropy is for 0 K, and includes the dipolar energy. We haven't tested the orbital moments against measurements.", "The remaining notes are on the crystal's structure and ground state.", "r²SCAN can give a metal moments that are too large, or that the real one lacks, and can choose the wrong order."], "caution": "Some of these results are doubtful; see the notes after them.", "structure": {"cell": {"a": 7.303, "c": 4.442}, "sites": [["La", "3f", 0.4092, 0, 0], ["Mn", "1a", 0, 0, 0], ["Al", "3g", 0.7731, 0, 0.5], ["Ge", "2d", "1/3", "2/3", 0.5]], "relaxed_in": "r²SCAN", "starting_structure": "a calculated one from the Alexandria database"}, "values": {"anisotropy_constant_MJ_per_m3": 0.0072, "anisotropy_energy_meV_per_magnetic_atom": 0.0092, "easy_axis": "c", "direction_is_clear_of_the_k_point_error": false, "orbital_moments_μB": {"spins along c": {"La": -0.006, "Mn": -0.011}, "spins along a": {"La": 0.0, "Mn": 0.004}}}, "ground_state": {"method": "r²SCAN", "program": "dft", "energy_above_hull_meV_per_atom": 35, "magnetic_order": "antiferromagnetic"}, "notes_on_the_results": {"notes": ["In the calculated order, spins are opposed in all of the Mn–Mn pairs at 4.44 Å. The real crystal's pattern can be another.", "Spin–orbit coupling is added to the collinear state by second variation. In r²SCAN the spin moments within atomic spheres are Mn ±3.63 μB.", "The easy axis comes out as c. Spins at right angles to it, along a, cost 0.0092 meV per magnetic atom more, so K = 0.0072 MJ/m³, to within about 0.0056 from the k-points and how they are summed. K is too near its error, so which direction is easier isn't settled.", "In meV per magnetic atom, the energy along a less that along c is made of +0.0269 from spin–orbit coupling in second variation with smearing, +0.0078 from removing the smearing and −0.0255 from the dipolar fields between the atoms (without a sample's shape). Half the change in each element's spin–orbit energy is La +0.0739, Mn −0.1046, Al +0.0158, Ge +0.0388. That splits what two elements cause together equally between them, and would add up to the first part if second order were exact.", "Orbital moments are means over a site's atoms, projected on orthogonalised (Löwdin) atomic orbitals, in second variation, and positive where parallel to the atom's spin.", "The elements' parts nearly cancel, so second variation may be far off a self-consistent result.", "The dipolar part is summed over the spin density of the run without spin–orbit coupling. It leaves out each atom's field on itself, taking an atom to be all the points that lie nearest to it. With touching spheres as the atoms, it would be −0.0293 meV per magnetic atom, in place of −0.0255.", "In its projected form, r²SCAN sees the spin density only along the direction that is being tested, so a tilt of the spins away from that direction has no exchange field.", "The finest k-mesh has 1,000 points. The directions' energies are summed on it by tetrahedra, which have no smearing but converge more slowly with the k-mesh. The density, the spin and orbital moments and the elements' shares have a Gaussian smearing of 0.1 eV. The PAW data and the cutoff, of 528 eV, are the defaults of the DFT code."]}, "run_times": {"this_property": ["r²SCAN single point (18 atoms, 5×5×5 k-mesh, spin-polarised): 62 s on 4 vCPUs (Intel Xeon).", "NumPy and SciPy, dipolar sum over the spin density: 19 s on 4 vCPUs (Intel Xeon).", "r²SCAN single point with force-theorem magnetic anisotropy, continued from the converged state (18 atoms, 5×5×5 k-mesh, 10×10×10 k-mesh for the non-self-consistent bands, spin-polarised): 17 min on 4 vCPUs (Intel Xeon).", "Together these used 73 vCPU-minutes."]}}